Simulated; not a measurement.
{"formula": "SrLaFe2O6", "space_group": "R32", "property": "magnetic ground state among collinear orders", "method": {"name": "r²SCAN+U (U = 2.5 eV on Fe)", "program": "dft", "known_error": "On oxides and halides with a U in our tests, it told rightly whether a magnet has a net moment or is an antiferromagnet in 158 of 184, missed measured ordered moments by 0.3 μB on average, and gave an order to 10 of 11 that really have none. Its competing phases and elements may have used any of our builds. Put on one zero, their energies agreed within 0.13 meV per atom in nine of ten, but about one magnetic run in fifty ended in another state."}, "notes": ["The moments are spins alone, and a site's is that within a sphere whose radius is about 0.4 of its atom's shortest bond.", "A label such as O1 counts that element's sites, in the structure's order.", "The polarisation is averaged over about 0.1 eV."], "caution": "Some of these results are doubtful; see the notes after them.", "values": {"magnetic_order": "ferromagnetic", "kind_of_order_is_decided_in_this_method": true, "net_moment_μB_per_formula_unit": 9.0, "magnetisation_T": 0.89, "site_moments_μB": {"Fe": 3.76, "O1": 0.13, "O2": 0.13}, "spin_polarisation_at_fermi_level_percent": 100, "whole_band_gap_of_the_insulating_spin_eV": 1.93, "list_of_orders": [{"order": "parallel spins", "energy_meV_per_magnetic_atom": 0}, {"order": "spins opposed in half of the Fe–Fe pairs at 3.89 Å and 1/3 at 5.48 Å", "energy_meV_per_magnetic_atom": 10.9}, {"order": "spins opposed in half of the Fe–Fe pairs at 3.89 Å and all at 5.48 Å", "energy_meV_per_magnetic_atom": 12.5}, {"order": "spins opposed in 1/3 of the Fe–Fe pairs at 3.89 Å and 2/3 at 5.48 Å", "energy_meV_per_magnetic_atom": 14.6}, {"order": "spins opposed in all of the Fe–Fe pairs at 3.89 Å and none at 5.48 Å", "energy_meV_per_magnetic_atom": 150}]}, "structure": {"cell": {"a": 5.524, "c": 13.387}, "sites": [["Sr", "3a", 0, 0, 0], ["La", "3b", 0, 0, 0.5], ["Fe", "6c", 0, 0, 0.2501], ["O", "9d", 0.4613, 0, 0], ["O", "9e", 0.5516, 0, 0.5]], "relaxed_in": "r²SCAN+U (U = 2.5 eV on Fe)", "starting_structure": "a calculated one from the Materials Project"}, "ground_state": {"method": "r²SCAN+U", "program": "dft", "energy_above_hull_meV_per_atom": 13}, "notes_on_the_results": {"notes": ["By their coarse meshes of k-points, the list's energies can be several meV off.", "Another structure of this formula, one built by analogy with a form of CaLaFe₂O₆, in space group P2_1/m, lies 6 meV per atom below the crystal.", "The pairs that O bridges at over 140° are Fe–O–Fe at 3.89 Å (163 to 167°).", "This is the lowest state found from nine collinear starts. The list's distances and energies, per Fe, are from rougher runs with fewer k-points, on the structure relaxed from parallel spins. With the two compared states relaxed and with the full k-points, the best other state of short period (spins opposed in 1/3 of the pairs at 3.89 Å and 2/3 at 5.48 Å) lies 7.9 meV per Fe higher. An order that turns over less often, as with two layers up and two down, or unevenly, as with one spin in four, lies closer to parallel spins, at +5.4 meV per Fe with the full k-points, but isn't counted as the best other state. The list leaves out further states, from +18.1 up.", "The best other state, which lay at +14.6 meV per Fe in the rougher runs, has relaxed into a structure that differs from the ground state's by a strain of up to 1.1% and shifts of up to 0.20 Å. A start with parallel spins that is relaxed from there reaches no clearly lower form.", "The Fe ions lie on a symmetry axis and, by a rough count from the net moment, may have their d level partly filled, and no run started from a Jahn–Teller distortion that alternates from ion to ion. So r²SCAN+U could have missed a gap that needs such a distortion, or an order of the orbitals or charges.", "The electrons with a U may settle in several states, and this is the lowest that a search found in this cell.", "It is a half-metal, with its gap in the minority spin.", "The crystal comes out as a metal with its U, which suits insulators: a U favours moments, and an order of charges or orbitals that would open a gap can be missed."]}}